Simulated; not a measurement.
{"formula": "CsBe4(BO3)3", "space_group": "Pnma", "property": "electric field gradients and quadrupole couplings", "method": {"name": "r²SCAN", "program": "dft", "known_error": "In our tests on 74 crystals, 83 quadrupole couplings of various elements lay typically 10% from the measured ones, and within 25% four times in five, though small ones can be far off."}, "notes": ["The gradients are for atoms at rest. Vzz is the tensor's principal value of largest size. A coupling is the size of eQVzz/h, for the isotope's tabulated quadrupole moment Q (Stone, IAEA, INDC(NDS)-0833, 2021). A site's number counts its element's sites in the structure's order.", "The remaining notes are on the crystal's structure and ground state.", "The gap in r²SCAN is typically 20 to 30% too narrow, by our tests."], "caution": "Some of these results are doubtful; see the notes after them.", "values": {"sites": {"Cs": {"Vzz_1e21_V_per_m2": 8.99, "asymmetry": 0.08, "isotope": "133Cs", "quadrupole_coupling_size_MHz": 0.746, "highest_NQR_line_MHz": 0.16}, "Be1": {"Vzz_1e21_V_per_m2": -0.178, "asymmetry": 0.19, "isotope": "9Be", "quadrupole_coupling_size_MHz": 0.228, "highest_NQR_line_MHz": 0.114}, "Be2": {"Vzz_1e21_V_per_m2": -0.29, "asymmetry": 0.71, "isotope": "9Be", "quadrupole_coupling_size_MHz": 0.375, "highest_NQR_line_MHz": 0.202}, "B1": {"Vzz_1e21_V_per_m2": 2.61, "asymmetry": 0.03, "Vzz_axis": "at 88° to its shortest bond (to O)", "isotope": "11B", "quadrupole_coupling_size_MHz": 2.56, "highest_NQR_line_MHz": 1.28}, "B2": {"Vzz_1e21_V_per_m2": 2.66, "asymmetry": 0.31, "Vzz_axis": "at 88° to its shortest bond (to O)", "isotope": "11B", "quadrupole_coupling_size_MHz": 2.61, "highest_NQR_line_MHz": 1.33}, "O1": {"Vzz_1e21_V_per_m2": 5.89, "asymmetry": 0.07, "isotope": "17O", "quadrupole_coupling_size_MHz": 3.64, "highest_NQR_line_MHz": 1.09}, "O2": {"Vzz_1e21_V_per_m2": 6.07, "asymmetry": 0.89, "isotope": "17O", "quadrupole_coupling_size_MHz": 3.76, "highest_NQR_line_MHz": 1.01}, "O3": {"Vzz_1e21_V_per_m2": -7.53, "asymmetry": 0.92, "isotope": "17O", "quadrupole_coupling_size_MHz": 4.66, "highest_NQR_line_MHz": 1.25}, "O4": {"Vzz_1e21_V_per_m2": -6.85, "asymmetry": 0.98, "isotope": "17O", "quadrupole_coupling_size_MHz": 4.24, "highest_NQR_line_MHz": 1.12}, "O5": {"Vzz_1e21_V_per_m2": 6.04, "asymmetry": 0.25, "isotope": "17O", "quadrupole_coupling_size_MHz": 3.74, "highest_NQR_line_MHz": 1.11}}}, "structure": {"cell": {"a": 8.386, "b": 13.371, "c": 6.46}, "sites": [["Cs", "4c", 0.0842, 0.25, 0.1584], ["Be", "8d", 0.0628, 0.5586, 0.4122], ["Be", "8d", 0.2257, 0.1423, 0.6434], ["B", "4c", 0.4533, 0.25, 0.8143], ["B", "8d", 0.173, 0.5312, 0.809], ["O", "4c", 0.3042, 0.25, 0.7268], ["O", "8d", 0.0289, 0.1619, 0.6418], ["O", "8d", 0.0526, 0.5336, 0.6606], ["O", "8d", 0.203, 0.6114, 0.927], ["O", "8d", 0.2402, 0.5578, 0.322]], "relaxed_in": "r²SCAN", "starting_structure": "a calculated one from the Materials Project"}, "ground_state": {"method": "r²SCAN", "program": "dft", "energy_above_hull_meV_per_atom": 0, "magnetic_order": "none"}, "notes_on_the_results": {"notes": ["By Löwdin's projections, B1's p orbital along the axis of Vzz holds 0.52 electrons, and the two across it 0.62 each on average; B2's p orbital along the axis of Vzz holds 0.49 electrons, and the two across it 0.63 each on average. These counts move charge from anions to cations, so they compare only between sites with like neighbours, and to about 0.03 electron. In our tests an imbalance of under 0.2 electron followed the gradient poorly.", "Where the asymmetry is near 1, Vzz's sign and axis say little."]}, "run_times": {"this_property": ["r²SCAN single point with electric field gradients (68 atoms, 48 k-points): 19 s on 16 vCPUs (AMD EPYC).", "r²SCAN single point (68 atoms, 48 k-points): 30 s on 16 vCPUs (AMD EPYC).", "Together these used 13 vCPU-minutes."]}}